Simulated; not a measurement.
{"formula": "Hg3O2Cl2", "space_group": "P2_1/c", "property": "spin–orbit splittings at the band edges", "method": {"name": "r²SCAN with spin–orbit coupling", "program": "dft", "known_error": "In our tests on 11 semiconductors with no atom heavier than tellurium, r²SCAN's split-off energies were typically 5% under the measured ones (in Carrier and Wei, arXiv:cond-mat/0403409), while its gaps are usually too narrow, and its spin splittings have had only one test against measurement (Sakano et al., arXiv:1205.3005)."}, "notes": ["The bands, and so the gap, were made self-consistent with spin–orbit coupling, with no atom moved.", "The crystal has an inversion, which with time reversal keeps every level twofold, so no band's spins are split."], "values": {"r²SCAN_gap_without_the_coupling_eV": 0.57, "r²SCAN_gap_with_the_coupling_eV": 0.52, "valence_top_at": "Γ", "conduction_bottom_at": "Γ", "valence_spin_splitting_meV": 0, "valence_spin_splitting_coefficient_α_eV_Å": 0, "conduction_spin_splitting_meV": 0, "conduction_spin_splitting_coefficient_α_eV_Å": 0}, "structure": {"cell": {"a": 6.314, "b": 6.947, "c": 6.903, "beta": 113.52}, "sites": [["Hg", "2a", 0, 0, 0], ["Hg", "4e", 0.4188, 0.1388, 0.7643], ["O", "4e", 0.3283, 0.1039, 0.0625], ["Cl", "4e", 0.2161, 0.6234, 0.9523]], "relaxed_in": "r²SCAN", "starting_structure": "a calculated one from the Materials Project"}, "ground_state": {"method": "r²SCAN", "program": "dft", "energy_above_hull_meV_per_atom": 9, "magnetic_order": "none"}, "notes_on_the_results": {"notes": ["Without the coupling, neither edge is a threefold level that lies clear of the other bands, so no split-off energy is given.", "The remaining notes are on the crystal's structure and ground state.", "Another structure of this formula, a measured one (COD 2106236) in space group P2_1/c too but with its atoms arranged differently, lies 8 meV per atom below the crystal.", "At its size, the gap in r²SCAN is typically 20 to 40% too narrow, by our tests, and can be under half the real one."]}, "run_times": {"this_property": ["r²SCAN+SOC single point with band energies (14 atoms, 56 k-points, with a search for the band edges over many further k-points): 26 s on 16 vCPUs (AMD EPYC)."]}}